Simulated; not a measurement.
{"material": "amorphous Hf₀.₆Be₀.₄O₁.₆ on GaN", "family": "amorphous insulators on GaN and silicon carbide", "design": {"channel": "GaN", "host": "Hf", "guest": "Be", "share": 0.4, "nitrogen": 0}, "what": "one cell of amorphous Hf₀.₆Be₀.₄O₁.₆", "formula": "Be17Hf26O69", "method": "Quenched from the melt with the learned potential PET-MAD, which also gave the vibrations, and relaxed with its cell in r²SCAN (our DFT code). The gap with vibrations is from one snapshot, so its difference from the gap at rest is noisy. A gap is at Γ. It passes over one filled level for every 20 anions, and up to as many empty ones that are spread over fewer than ten atoms. The optical permittivity is from r²SCAN in VASP.", "check_against_measurements": {"summary": "Barriers for holes were compared with 18 photoemission values from three groups, mostly of simple oxides on GaN. A change of insulator within one group's values was 0.63 eV off, against 1.03 eV for predicting no change, but among the metal oxides alone it was hardly better than predicting no change. Barriers for electrons failed the same check (1.6 eV off, no better than no change), and oxynitrides, the interface's own dipole and the other properties are unchecked.", "properties": {"barrier for holes": {"bar": "missed, with an error in a change of 0.63 eV, where 0.5 was allowed and predicting no change gives 1.03", "least_change_taken_as_resolved": "0.65 eV"}}, "failed": {"barrier for electrons": "an error in a change of 1.63 eV, against a bar of 0.50 and 1.60 for predicting no change"}}, "known_limit": "Against 12 measured cases on GaN and SiC, ten of this method's conduction edges were within about 0.8 eV, as often high as low. MgO's was about 3 eV too low, and that of an oxide of Al and Ti 1.5 eV too high. So a change in the barrier for electrons between insulators was no better than predicting none.", "caveats": ["By our own rule, a cell is partly crystallised if its cations' strongest Bragg peak is over half a perfect crystal's. Glassy ones have 0.15 to 0.4 of it, and some lie between.", "The hybrid's gaps of these glasses can miss those of real films by about 2 eV either way. Silica's is 9.9 eV against a measured 8.9 (Afanas'ev and Stesmans, 2000), and MgO's barriers on GaN are 2.3 eV for holes and 0.1 for electrons, against a measured 1.2 and 2.8 (Supardan and colleagues, 2019)."], "quench_ps": 13.8, "partly_crystallised": false, "density_g_cm3": 7.499, "optical_permittivity_zz": 3.683, "gap_ev": {"r2scan": 4.776, "hse06": 5.933, "dielectric_dependent_pbe0": 6.907, "dielectric_dependent_pbe0_with_vibrations": 6.492}, "cations": {"Be": {"anions_around": 3.412, "median_bond_angstrom": 1.584}, "Hf": {"anions_around": 6.577, "median_bond_angstrom": 2.13}}, "largest_force_left_ev_angstrom": 0.051, "structure_from_learned_potential": {"lattice_angstrom": [[10.932, 0.0, 0.0], [0.0, 10.932, 0.0], [0.0, 0.0, 10.932]], "sites_fractional": [["O", 0.9053, 0.7519, 0.2681], ["O", 0.3197, 0.0553, 0.6288], ["O", 0.093, 0.9751, 0.6035], ["O", 0.2981, 0.2929, 0.6829], ["Hf", 0.1542, 0.1981, 0.6064], ["Hf", 0.7954, 0.3772, 0.0863], ["Be", 0.4971, 0.4907, 0.0794], ["Hf", 0.988, 0.6613, 0.4113], ["O", 0.5073, 0.268, 0.5707], ["O", 0.25, 0.8978, 0.9393], ["O", 0.1504, 0.7702, 0.755], ["Hf", 0.2137, 0.961, 0.7624], ["O", 0.9561, 0.2902, 0.0887], ["O", 0.0325, 0.5907, 0.9228], ["O", 0.5901, 0.5869, 0.5287], ["Hf", 0.4477, 0.1632, 0.7142], ["Be", 0.1343, 0.9975, 0.4523], ["O", 0.2734, 0.6739, 0.9809], ["O", 0.6775, 0.2691, 0.7297], ["Be", 0.105, 0.4759, 0.8924], ["O", 0.5996, 0.3883, 0.0565], ["Be", 0.6435, 0.2941, 0.5951], ["O", 0.31, 0.9911, 0.1909], ["Hf", 0.4514, 0.6636, 0.6356], ["O", 0.8165, 0.7907, 0.5486], ["O", 0.7038, 0.365, 0.2567], ["Be", 0.9038, 0.4317, 0.7986], ["O", 0.5441, 0.5745, 0.1874], ["O", 0.4745, 0.541, 0.9463], ["O", 0.3681, 0.2108, 0.3189], ["O", 0.7337, 0.327, 0.4969], ["O", 0.9226, 0.1169, 0.8853], ["O", 0.8121, 0.5566, 0.1115], ["Be", 0.2227, 0.2411, 0.3503], ["O", 0.4108, 0.0208, 0.8444], ["O", 0.1647, 0.696, 0.3537], ["O", 0.8137, 0.5618, 0.4506], ["O", 0.8669, 0.4809, 0.6695], ["O", 0.5409, 0.9342, 0.2472], ["Hf", 0.5019, 0.302, 0.2213], ["Hf", 0.3785, 0.4068, 0.5221], ["Hf", 0.7506, 0.6268, 0.6311], ["O", 0.8582, 0.7107, 0.7703], ["Hf", 0.5644, 0.8816, 0.8479], ["O", 0.5876, 0.1488, 0.2943], ["O", 0.5008, 0.1312, 0.0829], ["O", 0.7264, 0.2466, 0.9529], ["O", 0.4954, 0.4162, 0.3694], ["Hf", 0.1045, 0.7576, 0.9431], ["O", 0.381, 0.3969, 0.1141], ["Hf", 0.6163, 0.3878, 0.8694], ["Be", 0.3317, 0.5561, 0.9442], ["Hf", 0.6596, 0.0253, 0.1331], ["O", 0.3214, 0.8048, 0.6095], ["O", 0.802, 0.4616, 0.8996], ["O", 0.1078, 0.7897, 0.1279], ["O", 0.7129, 0.8469, 0.1425], ["Hf", 0.9542, 0.8489, 0.6811], ["Be", 0.7678, 0.7753, 0.2509], ["O", 0.0246, 0.3688, 0.8497], ["Hf", 0.6826, 0.9324, 0.5715], ["Hf", 0.9175, 0.3877, 0.505], ["O", 0.9208, 0.7888, 0.0166], ["Be", 0.3548, 0.7857, 0.9448], ["O", 0.6809, 0.9962, 0.9437], ["O", 0.6519, 0.7245, 0.929], ["O", 0.3725, 0.7466, 0.2752], ["Hf", 0.4278, 0.0376, 0.3402], ["O", 0.1421, 0.1377, 0.4332], ["O", 0.8105, 0.1044, 0.2014], ["O", 0.4664, 0.8561, 0.0199], ["Hf", 0.0634, 0.2173, 0.9556], ["Be", 0.3026, 0.66, 0.3697], ["O", 0.1515, 0.127, 0.7955], ["O", 0.1528, 0.2415, 0.226], ["Be", 0.969, 0.7844, 0.1484], ["O", 0.9269, 0.2545, 0.3623], ["O", 0.4529, 0.303, 0.8412], ["O", 0.0264, 0.9139, 0.8513], ["Hf", 0.5329, 0.76, 0.1793], ["Be", 0.3615, 0.9309, 0.5439], ["Hf", 0.6456, 0.5346, 0.3526], ["Be", 0.5501, 0.6371, 0.8695], ["Be", 0.3036, 0.3419, 0.0132], ["Be", 0.3405, 0.3902, 0.7825], ["O", 0.6053, 0.7867, 0.6759], ["O", 0.8187, 0.9763, 0.7023], ["O", 0.6181, 0.5545, 0.7631], ["Hf", 0.3489, 0.0534, 0.0236], ["Be", 0.1846, 0.7522, 0.6211], ["O", 0.0557, 0.736, 0.5612], ["O", 0.2286, 0.3343, 0.4679], ["Hf", 0.8224, 0.6507, 0.9527], ["O", 0.0373, 0.4939, 0.4262], ["O", 0.3524, 0.5929, 0.4824], ["O", 0.0474, 0.0554, 0.0636], ["O", 0.5007, 0.9597, 0.4987], ["Be", 0.9786, 0.002, 0.9502], ["Hf", 0.7539, 0.1956, 0.3616], ["O", 0.2519, 0.4395, 0.9062], ["O", 0.7568, 0.0501, 0.4628], ["O", 0.0648, 0.9603, 0.3227], ["Hf", 0.2066, 0.8542, 0.2633], ["O", 0.4383, 0.738, 0.8215], ["O", 0.2533, 0.2107, 0.9988], ["Hf", 0.7534, 0.1185, 0.8216], ["Hf", 0.0195, 0.135, 0.2423], ["O", 0.2786, 0.9451, 0.4236], ["O", 0.5988, 0.0356, 0.717], ["O", 0.9969, 0.274, 0.6188], ["O", 0.6599, 0.7176, 0.3211], ["O", 0.3812, 0.503, 0.6945]]}, "structure_after_r2scan": {"lattice_angstrom": [[10.911, 0.22, 0.081], [0.22, 10.796, 0.091], [0.081, 0.091, 11.092]], "sites_fractional": [["O", 0.9051, 0.7524, 0.2685], ["O", 0.32, 0.0575, 0.6289], ["O", 0.095, 0.9653, 0.6047], ["O", 0.2958, 0.2995, 0.6896], ["Hf", 0.158, 0.2044, 0.6112], ["Hf", 0.7927, 0.3723, 0.0856], ["Be", 0.4992, 0.4905, 0.0777], ["Hf", 0.9847, 0.6642, 0.4176], ["O", 0.5075, 0.2703, 0.5773], ["O", 0.2503, 0.8955, 0.9344], ["O", 0.1547, 0.7572, 0.7589], ["Hf", 0.2167, 0.9491, 0.7556], ["O", 0.961, 0.287, 0.0808], ["O", 0.0342, 0.5911, 0.928], ["O", 0.5875, 0.5893, 0.531], ["Hf", 0.4431, 0.1616, 0.7166], ["Be", 0.1366, 0.002, 0.4556], ["O", 0.2788, 0.6724, 0.988], ["O", 0.6852, 0.2737, 0.7277], ["Be", 0.1077, 0.4776, 0.8882], ["O", 0.6, 0.3825, 0.0584], ["Be", 0.6434, 0.2948, 0.5967], ["O", 0.3074, 0.9928, 0.1913], ["Hf", 0.4539, 0.6648, 0.6436], ["O", 0.8232, 0.7863, 0.5469], ["O", 0.7011, 0.3694, 0.2585], ["Be", 0.9019, 0.4303, 0.7941], ["O", 0.5405, 0.57, 0.1866], ["O", 0.479, 0.5376, 0.9445], ["O", 0.3656, 0.2158, 0.3214], ["O", 0.7277, 0.3265, 0.4923], ["O", 0.9245, 0.118, 0.8788], ["O", 0.8131, 0.5513, 0.1092], ["Be", 0.219, 0.2447, 0.3599], ["O", 0.4145, 0.0179, 0.844], ["O", 0.1606, 0.7009, 0.3567], ["O", 0.8092, 0.5604, 0.4518], ["O", 0.8642, 0.4768, 0.6663], ["O", 0.5409, 0.9352, 0.2444], ["Hf", 0.4941, 0.3135, 0.2295], ["Hf", 0.3746, 0.4132, 0.5302], ["Hf", 0.7494, 0.6265, 0.6319], ["O", 0.8574, 0.7059, 0.77], ["Hf", 0.5674, 0.8823, 0.8479], ["O", 0.5846, 0.1526, 0.2847], ["O", 0.4953, 0.1218, 0.0754], ["O", 0.7265, 0.2417, 0.9503], ["O", 0.4874, 0.4234, 0.376], ["Hf", 0.1081, 0.7566, 0.9486], ["O", 0.3776, 0.4008, 0.1103], ["Hf", 0.6159, 0.3862, 0.8702], ["Be", 0.3352, 0.5522, 0.9492], ["Hf", 0.6579, 0.0271, 0.1268], ["O", 0.3208, 0.8141, 0.621], ["O", 0.8029, 0.4588, 0.8988], ["O", 0.1086, 0.7947, 0.1304], ["O", 0.7119, 0.8441, 0.1378], ["Hf", 0.9584, 0.8412, 0.6839], ["Be", 0.7666, 0.7714, 0.2461], ["O", 0.0304, 0.3741, 0.8392], ["Hf", 0.6846, 0.9338, 0.5716], ["Hf", 0.9127, 0.3833, 0.4999], ["O", 0.9228, 0.7877, 0.0192], ["Be", 0.3576, 0.7838, 0.946], ["O", 0.6822, 0.9933, 0.9388], ["O", 0.6536, 0.7201, 0.9276], ["O", 0.3714, 0.747, 0.2796], ["Hf", 0.425, 0.0372, 0.3381], ["O", 0.1569, 0.141, 0.4475], ["O", 0.8055, 0.1139, 0.1914], ["O", 0.4642, 0.8535, 0.0212], ["Hf", 0.0668, 0.2162, 0.9388], ["Be", 0.3, 0.6671, 0.3775], ["O", 0.1563, 0.1232, 0.7934], ["O", 0.1498, 0.2464, 0.2378], ["Be", 0.9697, 0.784, 0.1496], ["O", 0.9224, 0.2508, 0.3576], ["O", 0.4558, 0.3011, 0.8414], ["O", 0.0267, 0.9091, 0.8489], ["Hf", 0.53, 0.7588, 0.18], ["Be", 0.3619, 0.9344, 0.543], ["Hf", 0.6443, 0.5321, 0.3581], ["Be", 0.5525, 0.6374, 0.8702], ["Be", 0.3006, 0.3422, 0.0149], ["Be", 0.3423, 0.3925, 0.7866], ["O", 0.6089, 0.7882, 0.6767], ["O", 0.8219, 0.9764, 0.6955], ["O", 0.6151, 0.5561, 0.7611], ["Hf", 0.3454, 0.0478, 0.0224], ["Be", 0.1882, 0.7435, 0.6248], ["O", 0.0606, 0.7235, 0.5676], ["O", 0.2285, 0.3424, 0.4751], ["Hf", 0.8287, 0.6494, 0.9544], ["O", 0.0321, 0.4918, 0.4243], ["O", 0.3447, 0.6045, 0.4956], ["O", 0.0542, 0.0547, 0.0534], ["O", 0.5012, 0.9609, 0.4971], ["Be", 0.9829, 0.0026, 0.9448], ["Hf", 0.7497, 0.1946, 0.3558], ["O", 0.2539, 0.4418, 0.9065], ["O", 0.7519, 0.0439, 0.4524], ["O", 0.0652, 0.9765, 0.3252], ["Hf", 0.2015, 0.8596, 0.2647], ["O", 0.4413, 0.7398, 0.825], ["O", 0.2493, 0.213, 0.9993], ["Hf", 0.7556, 0.1168, 0.8175], ["Hf", 0.0168, 0.1454, 0.2246], ["O", 0.28, 0.9414, 0.4241], ["O", 0.601, 0.0393, 0.7139], ["O", 0.9909, 0.2681, 0.6157], ["O", 0.6591, 0.7129, 0.3157], ["O", 0.3812, 0.5061, 0.7008]]}, "run_times": ["r²SCAN and HSE06 on the channel's crystal in our DFT code (4 atoms): 11 s on 16 vCPUs (Intel Xeon).", "melt, quench and vibrations of the glass with PET-MAD, 6 runs (112 atoms): 1,056 to 1,323 s each on 4 vCPUs (Intel Xeon).", "r²SCAN relaxation of the glass in our DFT code, 6 runs (112 atoms): 329 to 565 s each on 16 vCPUs (Intel Xeon).", "levels of the glass in our DFT code, once with HSE06 and twice with dielectric-dependent PBE0, 6 runs (112 atoms): 555 to 1,049 s each on 16 vCPUs (Intel Xeon).", "melt and quench of the insulator on the channel with PET-MAD, 10 runs (294 atoms): 587 to 2,249 s each on 16 vCPUs (AMD EPYC, Intel Xeon).", "r²SCAN relaxation of the stack in our DFT code, 10 runs (384 atoms): 339 to 1,021 s each on 16 vCPUs (Intel Xeon)."]}